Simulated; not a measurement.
{"material": "amorphous SiO₂/largely crystalline HfO₂ with an oxide layer of 75% Ac and 25% Gd", "family": "dipole layers between amorphous silica and largely crystalline hafnia", "design": {"dopant": "Gd", "codopant": "Ac", "share": 75}, "added_cations_1e14_per_cm2": {"Ac": 5.44, "Gd": 1.81}, "method": "Learned potentials made this structure. NEP89 quenched the two films, and PET-MAD relaxed them, and then, with every mass set to 25 u, melted the middle of the stack at 5000 K, held it at 3200 K for 4.5 ps, cooled it to 1400 K in 9 ps and then to 100 K, and relaxed it. r²SCAN in VASP at 420 eV (PAW, Γ point, dipole correction) then relaxed it for up to 12 steps, towards 0.12 eV/Å. Atoms tagged 0 stayed where the potentials put them, and those tagged 2 moved as one body. A threshold shift is the vacuum step of a blank, which is the same stack with a layer of HfO₂, less this stack's. The learned potential is poor for open 4f shells, so it melted Y in place of Gd, and only the DFT relaxation tells the two apart. There Gd is trivalent, with its 4f electrons held in the core, so their levels are left out of the gap. Our DFT code has no PAW file of Eu, Gd or Yb with 4f in the core, so VASP calculated these cells. The undoped ones are our DFT code's.", "check_against_measurements": "This method missed its check: for six elements, differences between mean shifts were 0.32 V off, where 0.25 was allowed and predicting no change gives 0.44. That supports a large change's direction, and not its size. The other quantities are unchecked. No measured shift was compared for Ac. Measured with Gd alone, in other stacks: about −0.35 V from a cap of unknown dose, though +0.11 V without the gate's silicon overlayer (Caraveo-Frescas et al., Applied Physics Letters, 2012).", "limits": "There is no silicon channel, gate metal or fixed charge, and the layer was put at the interface by hand. The potentials have no explicit long-range electrostatics. PET-MAD's energies favour large dipoles more than r²SCAN's do, so it probably exaggerates differences between layers. The slab's free faces can set its gap. The melt's height is fixed by an assumed volume for each oxide, which the added thickness mostly repeats.", "note": "This is one small glass. Its step scatters from glass to glass by 0.6 to 1.2 V, depending on the layer, so only the mean of many is a prediction. A state's shares are of its weight inside VASP's PAW spheres, and another division would give other shares.", "zero_of_the_shifts": "The blank only adds HfO₂ to HfO₂, which should shift nothing, yet its vacuum step lies 0.26 ± 0.05 V from that of the stack with no layer, for an unknown cause. So the zero of these shifts is unsure by about that much, and those from the blank were mostly more negative than the measured ones.", "threshold_shift_of_all_cells_V": {"mean": -0.62, "standard_error": 0.065, "cells": 128, "mean_from_the_stack_with_no_layer": -0.355}, "r2SCAN": {"vacuum_step_hafnia_less_silica_eV": -1.43, "slab_gap_eV": 4.017, "highest_filled_state_shares": {"O": 0.93, "Si": 0.0, "Hf": 0.01, "Gd": 0.02, "Ac": 0.04}, "lowest_empty_state_shares": {"O": 0.17, "Si": 0.0, "Hf": 0.82, "Gd": 0.0, "Ac": 0.01}, "threshold_shift_V": 0.034, "largest_force_left_eV_per_angstrom": 0.212, "dopants": {"Ac": {"effective_coordination_number": 5.52, "oxygen_bond_angstrom": 2.516, "share_of_its_oxygens_on_Si": 0.38, "share_of_its_oxygens_on_Hf": 0.62}, "Gd": {"effective_coordination_number": 4.57, "oxygen_bond_angstrom": 2.245, "share_of_its_oxygens_on_Si": 0.8, "share_of_its_oxygens_on_Hf": 0.2}}, "Si_O_Si_bridges": 39, "oxygens_on_one_Si": 18, "O_O_bonds": 0}, "structure_from_the_learned_potentials": {"cell_angstrom": [10.5, 10.5, 30.0], "elements": "O O Si O Si O O O O O Si Si O O O O O O O Si O O Si O O O O O Si O O O O Si O Si O Si O O Si O O O Si O O O Si O Si Si Si Si Si O O O O O O O O O Si Si Si Si O Si O Si O O O Hf O O O O O O O Hf Hf O O O O O Hf Hf O O O O O O Hf Hf O O Hf O Hf O O Hf Hf O Hf Hf O O Hf O Hf O O Hf O O O O O O Hf O Hf O O Hf O O O Hf O Hf Hf O O Hf Hf O O Gd O O O O Ac O Ac O Ac O O Ac O Ac Ac Gd O O", "tags": "11101100100001111100010011001010101110101001101101000000001100000111111121221212111222211121221111211111122112211222122221212222112211121122211211111111111111111111", "positions_angstrom": [[2.352, 2.075, 10.255], [10.255, 4.392, 9.595], [2.523, 0.592, 9.572], [2.556, 7.418, 8.841], [3.431, 2.206, 15.625], [9.43, 1.792, 10.772], [2.048, 0.667, 8.014], [3.734, 3.728, 6.081], [1.601, 9.723, 9.99], [0.396, 8.59, 7.797], [4.088, 7.032, 8.491], [5.14, 9.681, 6.962], [4.251, 5.845, 7.404], [5.596, 10.476, 12.283], [1.876, 4.016, 12.062], [5.63, 5.546, 18.739], [0.405, 7.559, 10.366], [5.971, 2.291, 13.342], [7.866, 5.01, 7.692], [4.957, 4.532, 6.765], [5.914, 10.472, 8.164], [8.265, 10.451, 9.431], [1.022, 4.642, 8.655], [4.654, 8.32, 7.701], [6.825, 1.751, 10.747], [6.153, 8.998, 10.256], [7.579, 8.41, 7.992], [7.849, 2.363, 8.431], [9.524, 1.551, 12.38], [9.134, 9.117, 5.92], [4.453, 0.979, 15.779], [1.551, 3.405, 7.743], [6.876, 4.47, 10.014], [1.189, 8.236, 9.145], [9.426, 5.315, 14.002], [6.553, 1.286, 12.268], [5.906, 5.412, 12.235], [7.139, 3.821, 8.511], [4.882, 6.372, 9.801], [9.204, 5.132, 5.549], [2.713, 3.65, 10.732], [6.347, 9.361, 5.887], [3.873, 10.435, 6.289], [2.287, 4.832, 9.656], [6.561, 2.129, 18.462], [7.524, 7.031, 5.806], [4.324, 3.895, 10.836], [0.348, 0.682, 12.815], [2.306, 0.413, 6.431], [4.006, 0.119, 10.061], [7.704, 5.474, 6.143], [7.001, 9.549, 8.987], [0.225, 5.644, 5.936], [2.143, 3.384, 6.201], [7.676, 8.526, 6.367], [5.615, 3.677, 7.982], [6.231, 4.824, 5.737], [2.024, 1.841, 5.697], [3.846, 8.584, 11.712], [9.856, 4.682, 18.345], [0.423, 7.21, 5.48], [0.58, 5.734, 7.53], [1.295, 9.807, 5.765], [1.266, 4.502, 5.372], [0.193, 8.676, 6.205], [5.472, 5.09, 10.708], [9.262, 3.802, 14.528], [8.136, 1.511, 9.804], [10.467, 3.503, 15.588], [1.262, 0.642, 14.223], [2.127, 9.791, 14.065], [4.86, 9.619, 11.064], [9.213, 6.903, 22.794], [3.518, 6.612, 15.386], [7.463, 9.655, 24.567], [5.716, 8.366, 24.187], [5.639, 0.853, 19.015], [2.217, 4.383, 22.604], [7.373, 2.879, 19.703], [3.967, 1.973, 24.626], [3.558, 7.033, 18.029], [2.626, 2.294, 17.077], [7.583, 0.267, 20.924], [9.219, 3.124, 24.192], [0.464, 0.539, 23.093], [5.721, 4.374, 22.607], [0.469, 1.973, 24.62], [5.996, 5.7, 15.983], [1.974, 4.18, 18.987], [2.297, 1.92, 14.457], [9.214, 8.367, 24.186], [2.269, 10.031, 20.394], [3.96, 9.657, 24.561], [7.464, 7.215, 24.614], [3.992, 3.12, 20.42], [0.17, 0.254, 20.958], [5.285, 3.056, 18.043], [7.372, 5.379, 20.962], [7.465, 5.784, 23.087], [10.11, 10.136, 17.103], [0.558, 5.439, 20.959], [10.289, 1.576, 18.112], [9.275, 1.346, 19.878], [10.232, 3.0, 20.501], [3.691, 1.745, 18.838], [3.962, 7.217, 24.613], [3.965, 4.412, 24.559], [5.651, 4.289, 20.362], [0.706, 3.416, 17.465], [0.46, 9.658, 24.558], [3.963, 5.786, 23.087], [9.589, 8.758, 20.616], [9.212, 9.836, 19.008], [7.469, 1.971, 24.628], [3.965, 0.539, 23.099], [0.466, 4.414, 24.555], [5.703, 9.962, 20.51], [5.719, 9.625, 22.609], [2.216, 6.905, 22.789], [5.719, 3.121, 24.194], [2.218, 1.653, 22.805], [8.527, 9.345, 16.261], [5.714, 6.899, 22.797], [4.192, 5.693, 20.963], [2.212, 9.629, 22.603], [9.217, 4.378, 22.604], [2.218, 3.125, 24.19], [5.718, 1.65, 22.812], [4.186, 5.405, 16.769], [0.261, 0.595, 15.468], [9.216, 1.654, 22.808], [7.466, 0.536, 23.1], [0.987, 8.411, 20.274], [1.13, 6.829, 12.912], [9.21, 7.006, 19.708], [2.214, 8.369, 24.183], [3.868, 8.65, 20.596], [9.234, 4.887, 20.307], [0.464, 5.788, 23.082], [7.469, 4.411, 24.562], [9.209, 9.628, 22.607], [1.825, 3.459, 20.749], [4.662, 7.122, 19.679], [0.465, 7.218, 24.609], [1.916, 4.982, 16.704], [6.069, 4.373, 14.122], [1.986, 1.61, 19.922], [4.08, 3.704, 15.311], [8.097, 0.836, 12.854], [5.77, 8.979, 16.282], [3.385, 9.031, 16.226], [4.027, 0.543, 21.016], [6.856, 0.528, 15.432], [9.65, 2.988, 13.101], [1.088, 6.624, 18.565], [3.095, 10.275, 18.527], [7.81, 3.34, 14.996], [7.245, 7.481, 17.204], [0.909, 8.688, 17.169], [1.83, 5.084, 14.26], [10.038, 5.57, 11.525], [1.788, 8.656, 12.131], [7.602, 1.515, 17.443], [6.271, 8.345, 19.423]]}, "structure_after_r2SCAN": {"cell_angstrom": [10.5, 10.5, 30.0], "elements": "O O Si O Si O O O O O Si Si O O O O O O O Si O O Si O O O O O Si O O O O Si O Si O Si O O Si O O O Si O O O Si O Si Si Si Si Si O O O O O O O O O Si Si Si Si O Si O Si O O O Hf O O O O O O O Hf Hf O O O O O Hf Hf O O O O O O Hf Hf O O Hf O Hf O O Hf Hf O Hf Hf O O Hf O Hf O O Hf O O O O O O Hf O Hf O O Hf O O O Hf O Hf Hf O O Hf Hf O O Gd O O O O Ac O Ac O Ac O O Ac O Ac Ac Gd O O", "tags": "11101100100001111100010011001010101110101001101101000000001100000111111121221212111222211121221111211111122112211222122221212222112211121122211211111111111111111111", "positions_angstrom": [[2.463, 2.042, 10.215], [10.261, 4.496, 9.645], [2.543, 0.551, 9.567], [2.556, 7.418, 8.841], [3.153, 2.187, 15.586], [9.292, 1.886, 10.768], [2.048, 0.667, 8.014], [3.734, 3.728, 6.081], [1.596, 9.705, 9.988], [0.396, 8.59, 7.797], [4.088, 7.032, 8.491], [5.14, 9.681, 6.962], [4.251, 5.845, 7.404], [5.52, 10.383, 12.262], [2.212, 3.87, 12.134], [5.5, 5.56, 18.709], [0.299, 7.58, 10.288], [5.674, 2.292, 13.146], [7.866, 5.01, 7.692], [4.957, 4.532, 6.765], [5.914, 10.472, 8.164], [8.269, 10.443, 9.423], [1.022, 4.642, 8.655], [4.654, 8.32, 7.701], [6.673, 1.673, 10.632], [6.172, 8.954, 10.248], [7.579, 8.41, 7.992], [7.849, 2.363, 8.431], [9.346, 1.604, 12.364], [9.134, 9.117, 5.92], [4.188, 0.969, 15.732], [1.551, 3.405, 7.743], [6.957, 4.511, 9.997], [1.189, 8.236, 9.145], [9.008, 5.319, 13.923], [6.368, 1.274, 12.169], [6.02, 5.525, 12.134], [7.139, 3.821, 8.511], [4.944, 6.407, 9.759], [9.204, 5.132, 5.549], [2.834, 3.612, 10.699], [6.347, 9.361, 5.887], [3.873, 10.435, 6.289], [2.323, 4.769, 9.635], [6.448, 1.964, 18.398], [7.524, 7.031, 5.806], [4.453, 3.901, 10.703], [0.144, 0.704, 12.742], [2.306, 0.413, 6.431], [4.009, -0.003, 10.015], [7.704, 5.474, 6.143], [7.001, 9.549, 8.987], [0.225, 5.644, 5.936], [2.143, 3.384, 6.201], [7.676, 8.526, 6.367], [5.615, 3.677, 7.982], [6.231, 4.824, 5.737], [2.024, 1.841, 5.697], [3.814, 8.443, 11.668], [9.583, 4.573, 18.274], [0.423, 7.21, 5.48], [0.58, 5.734, 7.53], [1.295, 9.807, 5.765], [1.266, 4.502, 5.372], [0.193, 8.676, 6.205], [5.522, 5.131, 10.655], [8.895, 3.813, 14.486], [8.061, 1.499, 9.789], [10.059, 3.512, 15.587], [0.995, 0.609, 14.16], [1.872, 9.764, 13.989], [4.823, 9.501, 11.048], [9.0, 6.758, 22.681], [3.016, 6.634, 15.074], [7.25, 9.511, 24.454], [5.503, 8.222, 24.074], [5.478, 0.715, 18.931], [2.004, 4.238, 22.491], [7.374, 2.618, 19.614], [3.754, 1.828, 24.513], [3.24, 6.947, 17.872], [2.412, 2.267, 17.073], [7.377, 0.068, 20.857], [9.006, 2.979, 24.079], [0.252, 0.394, 22.98], [5.508, 4.23, 22.494], [0.256, 1.828, 24.508], [5.557, 5.701, 15.828], [1.675, 4.165, 18.879], [1.986, 1.897, 14.453], [9.001, 8.223, 24.073], [2.048, 9.933, 20.285], [3.747, 9.512, 24.448], [7.251, 7.07, 24.501], [3.726, 3.056, 20.337], [-0.007, 0.147, 20.893], [5.201, 3.012, 18.237], [7.164, 5.18, 20.868], [7.252, 5.639, 22.974], [9.773, 10.098, 16.996], [0.318, 5.347, 20.881], [10.042, 1.516, 18.025], [9.104, 1.265, 19.802], [10.074, 2.898, 20.423], [3.532, 1.647, 18.8], [3.749, 7.072, 24.5], [3.752, 4.268, 24.446], [5.421, 4.222, 20.186], [0.444, 3.338, 17.383], [0.248, 9.514, 24.445], [3.75, 5.641, 22.974], [9.348, 8.683, 20.504], [9.0, 9.796, 18.926], [7.256, 1.826, 24.515], [3.752, 0.394, 22.986], [0.254, 4.269, 24.442], [5.482, 9.821, 20.403], [5.506, 9.481, 22.496], [2.003, 6.761, 22.676], [5.506, 2.976, 24.081], [2.005, 1.508, 22.692], [8.246, 9.225, 16.175], [5.502, 6.755, 22.684], [3.989, 5.594, 20.843], [1.999, 9.484, 22.49], [9.004, 4.233, 22.491], [2.005, 2.98, 24.077], [5.505, 1.505, 22.699], [3.672, 5.484, 16.437], [-0.045, 0.548, 15.372], [9.003, 1.509, 22.695], [7.254, 0.391, 22.987], [0.748, 8.338, 20.144], [0.689, 6.726, 12.73], [8.955, 6.93, 19.63], [2.001, 8.224, 24.07], [3.639, 8.55, 20.51], [9.025, 4.741, 20.227], [0.251, 5.643, 22.969], [7.256, 4.267, 24.449], [8.996, 9.484, 22.494], [1.629, 3.388, 20.612], [4.356, 7.026, 19.519], [0.252, 7.073, 24.496], [1.597, 4.902, 16.543], [5.742, 4.354, 14.001], [1.791, 1.521, 19.807], [3.764, 3.674, 15.238], [7.912, 0.887, 12.789], [5.451, 8.847, 16.137], [3.062, 9.038, 16.17], [3.82, 0.442, 20.911], [6.55, 0.327, 15.256], [9.482, 3.02, 13.113], [0.726, 6.572, 18.408], [2.925, 10.194, 18.462], [7.448, 3.305, 14.895], [6.938, 7.324, 17.082], [0.614, 8.704, 17.085], [1.346, 4.907, 14.039], [9.398, 5.816, 11.335], [1.684, 8.487, 12.118], [7.347, 1.39, 17.236], [5.968, 8.235, 19.3]]}, "run_times": ["melt and quench of 2 cells with the learned potential PET-MAD, 64 runs (164 atoms): 2,941 to 5,178 s each on 4 vCPUs (AMD EPYC, Intel Xeon).", "r²SCAN relaxation in VASP, 128 runs (164 atoms): 1,108 to 4,688 s each on 16 vCPUs (AMD EPYC, Intel Xeon).", "HSE06 single point in VASP, 4 runs (164 atoms): 1,620 to 2,258 s each on 16 vCPUs (AMD EPYC, Intel Xeon)."]}